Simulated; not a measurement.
{"material": "amorphous Si₀.₈In₀.₂O₁.₉ on In₂AsP", "family": "amorphous insulators on silicon, germanium and other cubic channels", "design": {"channel": "In2AsP", "host": "Si", "guest": "In", "share": 0.2, "nitrogen": 0}, "what": "one periodic stack of amorphous Si₀.₈In₀.₂O₁.₉ and In₂AsP(001), with two interfaces", "formula": "In60As20O126P20Si48", "method": "A stack is periodic, with two abrupt interfaces on In₂AsP(001), and has no native oxide, interlayer, hydrogen or fixed charge. Both of the channel's faces end in In. The insulator has just enough extra anions to take the electrons of the faces' cut bonds. The channel is an unstrained, ordered cell of eight atoms, and not a random alloy. The insulator was melted and quenched between the faces by the learned potential PET-MAD, with every mass set to 25 u, under restraints that keep the channel whole, its back bonds free of anions, the anions apart and the film unpolarised. Then r²SCAN relaxed it for up to about eight steps at one k-point, with the channel's inner planes held, and lined up the two sides by the potentials at their atoms. The insulator's edges are medians over 6 cells of the glass alone, which PET-MAD quenched and r²SCAN relaxed. They are from PBE0 with 1/ε∞ of exact exchange, in one snapshot of PET-MAD's zero-point and 300 K vibrations. The channel's edges are HSE06's at r²SCAN's lattice, with the valence edge raised as spin–orbit coupling raises r²SCAN's. The code is our DFT code, but for the channel's lattice and spin–orbit shift and the glass's ε∞, which are VASP's.", "check_against_measurements": {"summary": "This method failed its check, against internal photoemission from one group on 12 channels and photoemission from seven groups on silicon. Between channels, a change in the insulator's conduction edge over the channel's valence edge was 0.68 eV off (root mean square), where 0.5 was allowed and predicting no change gives 0.70. A change of insulator was 0.69 eV off for electrons, against 0.64, and 0.87 for holes, against 0.92. Without silica, both were about twice as far off as predicting no change. Against internal photoemission, the conduction edges of insulators other than silica lay 0.5 eV too low on silicon, on average, and 0.5 eV too high on germanium. Barriers for holes were 0.7 eV too high on average, and Al₂O₃'s and HfO₂'s on silicon 0.9 to 2.3 eV too high. Nine of the alloy channels weren't compared, SiGe among them. The channel's gap, which the barrier for electrons subtracts, is unchecked, as are the density, the permittivity and the bonds.", "properties": {}}, "caveats": ["The potential feels no long-range field, and it sets where the ions near the interface end up, and so the interface's dipole. Melting eight pairs again in r²SCAN moved their mean barriers by up to 0.7 eV, and the standard errors leave that out.", "A stack has a gap if r²SCAN gives it over 0.3 eV at its one k-point. The others are averaged in, and the mean is unsound if they are the majority.", "By our own rule, a cell is partly crystallised if its cations' strongest Bragg peak is over half a perfect crystal's. Glassy ones have 0.15 to 0.4 of it, and some lie between.", "The hybrid's gaps of these glasses can miss those of real films by about 2 eV either way. Silica's is 9.9 eV against a measured 8.9 (Afanas'ev and Stesmans, 2000)."], "this_stack": {"electron_barrier_ev": 3.02, "hole_barrier_ev": 3.329, "r2scan_gap_at_one_k_point_ev": 1.525}, "mean_of_all_stacks": {"electron_barrier_ev": 2.47, "hole_barrier_ev": 3.878, "percent_with_a_gap": 60.0}, "partly_crystallised": false, "strongest_bragg_peak_of_the_cations": 0.152, "mean_atom_of_the_channel_faces": {"bonds_to_insulator_anions": 2.312, "bonds_to_insulator_cations": 0.25, "bonds_along_the_face": 0.0, "share_with_under_four_bonds": 0.0}, "largest_force_left_ev_angstrom": 0.094, "quench_ps": 13.8, "structure_from_learned_potential": {"lattice_angstrom": [[12.012, 0.0, 0.0], [0.0, 12.012, 0.0], [0.0, 0.0, 35.817]], "sites_fractional": [["In", 0.0538, 0.0429, 0.4225], ["In", 0.2677, 0.2653, 0.4261], ["In", 0.0223, 0.5107, 0.4005], ["In", 0.2506, 0.7556, 0.41], ["In", 0.4638, 0.968, 0.4245], ["In", 0.7889, 0.2684, 0.4151], ["In", 0.5179, 0.4994, 0.4121], ["In", 0.7412, 0.7463, 0.4167], ["P", 0.146, 0.3671, 0.3726], ["As", 0.3783, 0.1259, 0.3801], ["P", 0.1304, 0.8885, 0.3755], ["As", 0.3855, 0.6243, 0.3733], ["P", 0.6374, 0.3663, 0.3768], ["As", 0.8925, 0.119, 0.3769], ["P", 0.6174, 0.8804, 0.3811], ["As", 0.8749, 0.6381, 0.3721], ["In", 0.0092, 0.2517, 0.3343], ["In", 0.2539, 0.0093, 0.3345], ["In", 0.0123, 0.7614, 0.3339], ["In", 0.2506, 0.5021, 0.3329], ["In", 0.5042, 0.2441, 0.3358], ["In", 0.7471, 0.0024, 0.3371], ["In", 0.5116, 0.7569, 0.3341], ["In", 0.7487, 0.5021, 0.334], ["P", 0.125, 0.125, 0.2934], ["As", 0.375, 0.375, 0.2934], ["P", 0.125, 0.625, 0.2934], ["As", 0.375, 0.875, 0.2934], ["P", 0.625, 0.125, 0.2934], ["As", 0.875, 0.375, 0.2934], ["P", 0.625, 0.625, 0.2934], ["As", 0.875, 0.875, 0.2934], ["In", 0.004, 0.0, 0.2515], ["In", 0.246, 0.25, 0.2515], ["In", 0.004, 0.5, 0.2515], ["In", 0.246, 0.75, 0.2515], ["In", 0.504, 0.0, 0.2515], ["In", 0.746, 0.25, 0.2515], ["In", 0.504, 0.5, 0.2515], ["In", 0.746, 0.75, 0.2515], ["P", 0.125, 0.375, 0.2096], ["As", 0.375, 0.125, 0.2096], ["P", 0.125, 0.875, 0.2096], ["As", 0.375, 0.625, 0.2096], ["P", 0.625, 0.375, 0.2096], ["As", 0.875, 0.125, 0.2096], ["P", 0.625, 0.875, 0.2096], ["As", 0.875, 0.625, 0.2096], ["In", 0.004, 0.25, 0.1677], ["In", 0.246, 0.0, 0.1677], ["In", 0.004, 0.75, 0.1677], ["In", 0.246, 0.5, 0.1677], ["In", 0.504, 0.25, 0.1677], ["In", 0.746, 0.0, 0.1677], ["In", 0.504, 0.75, 0.1677], ["In", 0.746, 0.5, 0.1677], ["P", 0.125, 0.125, 0.1258], ["As", 0.375, 0.375, 0.1258], ["P", 0.125, 0.625, 0.1258], ["As", 0.375, 0.875, 0.1258], ["P", 0.625, 0.125, 0.1258], ["As", 0.875, 0.375, 0.1258], ["P", 0.625, 0.625, 0.1258], ["As", 0.875, 0.875, 0.1258], ["In", 0.0058, 0.9974, 0.0846], ["In", 0.2522, 0.2457, 0.0832], ["In", 0.0024, 0.5032, 0.0847], ["In", 0.2436, 0.752, 0.0838], ["In", 0.496, 0.0122, 0.082], ["In", 0.7468, 0.2451, 0.0832], ["In", 0.5185, 0.4896, 0.0831], ["In", 0.7479, 0.7447, 0.0837], ["P", 0.1302, 0.3815, 0.0466], ["As", 0.3818, 0.1425, 0.0358], ["P", 0.1245, 0.8803, 0.0412], ["As", 0.3767, 0.6147, 0.0457], ["P", 0.6338, 0.363, 0.038], ["As", 0.8779, 0.118, 0.0406], ["P", 0.6336, 0.8834, 0.0451], ["As", 0.8695, 0.6132, 0.04], ["In", 0.0165, 0.2507, 0.0074], ["In", 0.2331, 0.0229, 0.9984], ["In", 0.0067, 0.7423, 0.0037], ["In", 0.256, 0.4918, 0.0005], ["In", 0.4894, 0.3016, 0.9847], ["In", 0.758, 0.9867, 0.9976], ["In", 0.4844, 0.7713, 0.0143], ["In", 0.7818, 0.4542, 0.995], ["O", 0.207, 0.4889, 0.7223], ["Si", 0.4957, 0.8274, 0.8404], ["Si", 0.2936, 0.2847, 0.8686], ["Si", 0.5863, 0.5976, 0.4804], ["Si", 0.3875, 0.7522, 0.4864], ["O", 0.864, 0.3239, 0.5582], ["O", 0.5917, 0.803, 0.8089], ["Si", 0.9406, 0.4046, 0.7847], ["Si", 0.791, 0.0804, 0.7103], ["O", 0.0367, 0.4449, 0.5507], ["O", 0.0957, 0.0849, 0.6309], ["Si", 0.1696, 0.6354, 0.9479], ["Si", 0.898, 0.9106, 0.4751], ["Si", 0.0494, 0.2974, 0.8507], ["O", 0.8736, 0.8653, 0.9762], ["O", 0.8366, 0.8042, 0.4572], ["Si", 0.7807, 0.496, 0.7313], ["O", 0.6692, 0.5569, 0.512], ["O", 0.2115, 0.8174, 0.8119], ["O", 0.6903, 0.0365, 0.9497], ["O", 0.2542, 0.1059, 0.6796], ["O", 0.3126, 0.6453, 0.4733], ["In", 0.2559, 0.0143, 0.6228], ["O", 0.1374, 0.5334, 0.4952], ["O", 0.9912, 0.7504, 0.7634], ["Si", 0.5574, 0.455, 0.7013], ["Si", 0.3876, 0.6818, 0.6363], ["Si", 0.1314, 0.8578, 0.8451], ["Si", 0.5301, 0.3834, 0.8606], ["O", 0.0455, 0.0233, 0.6966], ["O", 0.5887, 0.3312, 0.72], ["O", 0.592, 0.1888, 0.6578], ["O", 0.5914, 0.2699, 0.8485], ["Si", 0.5834, 0.0961, 0.9304], ["Si", 0.5163, 0.1373, 0.6242], ["O", 0.7292, 0.9168, 0.5753], ["O", 0.8859, 0.8982, 0.5207], ["Si", 0.5936, 0.7612, 0.9183], ["Si", 0.7592, 0.8724, 0.5343], ["O", 0.3142, 0.693, 0.6748], ["O", 0.1729, 0.7705, 0.9544], ["Si", 0.7209, 0.6147, 0.5499], ["O", 0.9626, 0.3787, 0.8289], ["Si", 0.5837, 0.2079, 0.7019], ["O", 0.9186, 0.4023, 0.4287], ["O", 0.5683, 0.2246, 0.9423], ["Si", 0.3769, 0.8545, 0.567], ["O", 0.9184, 0.6834, 0.9446], ["O", 0.1522, 0.1841, 0.9757], ["Si", 0.8142, 0.0722, 0.7916], ["Si", 0.9022, 0.4446, 0.5442], ["Si", 0.9014, 0.7842, 0.8612], ["O", 0.751, 0.9729, 0.6881], ["Si", 0.7315, 0.0714, 0.4926], ["O", 0.5578, 0.8273, 0.8811], ["O", 0.8618, 0.155, 0.6812], ["O", 0.7678, 0.7907, 0.7667], ["O", 0.3773, 0.5614, 0.618], ["O", 0.8311, 0.1491, 0.5994], ["O", 0.4302, 0.2604, 0.463], ["O", 0.1644, 0.1471, 0.4435], ["O", 0.6409, 0.6149, 0.4385], ["Si", 0.3235, 0.4533, 0.741], ["O", 0.8942, 0.8178, 0.7072], ["Si", 0.5329, 0.2755, 0.5623], ["O", 0.5158, 0.7099, 0.4896], ["Si", 0.4036, 0.2006, 0.7563], ["O", 0.241, 0.3643, 0.5277], ["In", 0.6524, 0.3096, 0.7932], ["O", 0.5318, 0.8208, 0.9545], ["O", 0.5838, 0.0688, 0.8865], ["Si", 0.87, 0.738, 0.7441], ["O", 0.0661, 0.188, 0.8254], ["Si", 0.717, 0.8472, 0.8038], ["Si", 0.7841, 0.2178, 0.5655], ["O", 0.5546, 0.4572, 0.8214], ["O", 0.3325, 0.0893, 0.7617], ["O", 0.0232, 0.9243, 0.4612], ["O", 0.6634, 0.2798, 0.5717], ["O", 0.31, 0.87, 0.7321], ["O", 0.1005, 0.5992, 0.9859], ["O", 0.5943, 0.8925, 0.6307], ["Si", 0.0539, 0.0595, 0.8146], ["Si", 0.9272, 0.3558, 0.4719], ["Si", 0.6048, 0.9403, 0.5899], ["O", 0.3215, 0.5306, 0.7787], ["Si", 0.5015, 0.1581, 0.4831], ["O", 0.68, 0.9498, 0.5064], ["Si", 0.8094, 0.8592, 0.6734], ["O", 0.0868, 0.2457, 0.6816], ["Si", 0.1218, 0.4139, 0.517], ["O", 0.1106, 0.0101, 0.7763], ["In", 0.388, 0.0002, 0.6976], ["O", 0.5075, 0.2047, 0.7856], ["In", 0.922, 0.0544, 0.6327], ["O", 0.9138, 0.3309, 0.9664], ["Si", 0.9882, 0.3615, 0.9289], ["O", 0.8451, 0.6142, 0.731], ["O", 0.7194, 0.5183, 0.9481], ["O", 0.9214, 0.0323, 0.8156], ["O", 0.0976, 0.6129, 0.91], ["O", 0.8295, 0.0281, 0.4642], ["O", 0.587, 0.4396, 0.8956], ["O", 0.2731, 0.2457, 0.912], ["O", 0.2939, 0.9584, 0.5718], ["O", 0.8793, 0.4516, 0.4993], ["O", 0.2579, 0.8936, 0.6643], ["Si", 0.2593, 0.7989, 0.6957], ["O", 0.7973, 0.4328, 0.774], ["O", 0.996, 0.2786, 0.8928], ["Si", 0.2138, 0.8687, 0.9258], ["O", 0.9333, 0.4754, 0.9143], ["O", 0.1825, 0.9832, 0.9451], ["Si", 0.2215, 0.552, 0.4613], ["O", 0.8359, 0.5498, 0.5611], ["O", 0.5018, 0.4932, 0.471], ["O", 0.3609, 0.7724, 0.6028], ["O", 0.1402, 0.7563, 0.7127], ["O", 0.153, 0.6098, 0.4267], ["O", 0.4902, 0.4017, 0.5529], ["O", 0.1225, 0.9932, 0.8466], ["O", 0.6345, 0.1442, 0.47], ["Si", 0.8502, 0.8016, 0.9373], ["O", 0.9708, 0.2989, 0.76], ["O", 0.508, 0.8895, 0.5635], ["O", 0.3488, 0.8657, 0.9188], ["O", 0.4616, 0.1621, 0.7149], ["O", 0.4679, 0.0361, 0.9475], ["O", 0.3127, 0.3374, 0.9768], ["O", 0.413, 0.7224, 0.8384], ["In", 0.4354, 0.5772, 0.8148], ["O", 0.4351, 0.9453, 0.8279], ["O", 0.2851, 0.5724, 0.95], ["O", 0.6345, 0.608, 0.5831], ["O", 0.7886, 0.8071, 0.8391], ["O", 0.7083, 0.7701, 0.674], ["O", 0.6806, 0.145, 0.7242], ["O", 0.7152, 0.9817, 0.8001], ["O", 0.447, 0.0399, 0.475], ["O", 0.4229, 0.0549, 0.6398], ["O", 0.555, 0.6347, 0.9189], ["Si", 0.9638, 0.6036, 0.9097], ["O", 0.7229, 0.7748, 0.9281], ["O", 0.9038, 0.8561, 0.9], ["O", 0.8574, 0.0488, 0.7483], ["O", 0.0032, 0.5175, 0.7749], ["O", 0.6497, 0.527, 0.7251], ["O", 0.5159, 0.8818, 0.6977], ["O", 0.177, 0.3443, 0.8554], ["O", 0.5105, 0.4652, 0.9662], ["O", 0.8829, 0.8902, 0.6379], ["Si", 0.5791, 0.8122, 0.6662], ["In", 0.5285, 0.4997, 0.6063], ["O", 0.4648, 0.2401, 0.5998], ["O", 0.394, 0.3806, 0.8654], ["O", 0.4336, 0.4861, 0.716], ["O", 0.5006, 0.199, 0.5266], ["O", 0.2867, 0.4362, 0.4509], ["O", 0.5147, 0.7011, 0.6517], ["In", 0.9456, 0.2956, 0.7043], ["O", 0.8461, 0.2499, 0.4682], ["O", 0.3481, 0.7973, 0.5261], ["O", 0.3407, 0.3191, 0.7511], ["In", 0.4925, 0.1172, 0.8423], ["O", 0.3336, 0.1794, 0.8449], ["In", 0.2922, 0.9454, 0.7873], ["O", 0.7707, 0.1385, 0.529], ["In", 0.0487, 0.9004, 0.7351], ["Si", 0.4276, 0.9112, 0.9517], ["Si", 0.5917, 0.5103, 0.9343], ["O", 0.5741, 0.4444, 0.6578], ["In", 0.1109, 0.6117, 0.7463], ["O", 0.3714, 0.8918, 0.9924], ["In", 0.3909, 0.3889, 0.5027], ["O", 0.0549, 0.3345, 0.4863], ["O", 0.1661, 0.8256, 0.8866], ["Si", 0.2166, 0.28, 0.9511], ["O", 0.8311, 0.4179, 0.6996], ["O", 0.0085, 0.8095, 0.8366], ["Si", 0.1218, 0.1185, 0.6767], ["O", 0.7743, 0.1957, 0.7984], ["O", 0.1169, 0.3728, 0.9442], ["O", 0.5925, 0.0742, 0.5935], ["O", 0.9049, 0.6529, 0.8729], ["O", 0.7415, 0.7402, 0.5348], ["O", 0.3689, 0.8314, 0.4487]]}, "structure_after_r2scan": {"lattice_angstrom": [[12.012, 0.0, 0.0], [0.0, 12.012, 0.0], [0.0, 0.0, 35.817]], "sites_fractional": [["In", 0.0488, 0.0406, 0.4248], ["In", 0.2594, 0.2665, 0.4273], ["In", 0.0166, 0.5107, 0.4035], ["In", 0.2477, 0.7552, 0.4096], ["In", 0.4552, 0.9686, 0.428], ["In", 0.7833, 0.2691, 0.4164], ["In", 0.5142, 0.5, 0.4143], ["In", 0.7345, 0.7473, 0.4191], ["P", 0.1404, 0.3691, 0.374], ["As", 0.3754, 0.1268, 0.3816], ["P", 0.1263, 0.8899, 0.3765], ["As", 0.3832, 0.6232, 0.3743], ["P", 0.6335, 0.3686, 0.3776], ["As", 0.8885, 0.1189, 0.379], ["P", 0.6113, 0.8817, 0.3829], ["As", 0.8707, 0.6395, 0.3746], ["In", 0.0064, 0.2494, 0.3353], ["In", 0.2531, 0.0089, 0.3352], ["In", 0.0096, 0.7591, 0.3347], ["In", 0.2485, 0.5006, 0.3335], ["In", 0.5027, 0.2433, 0.3364], ["In", 0.745, 0.0014, 0.3382], ["In", 0.5103, 0.7561, 0.335], ["In", 0.7482, 0.5024, 0.3347], ["P", 0.125, 0.125, 0.2934], ["As", 0.375, 0.375, 0.2934], ["P", 0.125, 0.625, 0.2934], ["As", 0.375, 0.875, 0.2934], ["P", 0.625, 0.125, 0.2934], ["As", 0.875, 0.375, 0.2934], ["P", 0.625, 0.625, 0.2934], ["As", 0.875, 0.875, 0.2934], ["In", 0.004, 0.0, 0.2515], ["In", 0.246, 0.25, 0.2515], ["In", 0.004, 0.5, 0.2515], ["In", 0.246, 0.75, 0.2515], ["In", 0.504, 0.0, 0.2515], ["In", 0.746, 0.25, 0.2515], ["In", 0.504, 0.5, 0.2515], ["In", 0.746, 0.75, 0.2515], ["P", 0.125, 0.375, 0.2096], ["As", 0.375, 0.125, 0.2096], ["P", 0.125, 0.875, 0.2096], ["As", 0.375, 0.625, 0.2096], ["P", 0.625, 0.375, 0.2096], ["As", 0.875, 0.125, 0.2096], ["P", 0.625, 0.875, 0.2096], ["As", 0.875, 0.625, 0.2096], ["In", 0.004, 0.25, 0.1677], ["In", 0.246, 0.0, 0.1677], ["In", 0.004, 0.75, 0.1677], ["In", 0.246, 0.5, 0.1677], ["In", 0.504, 0.25, 0.1677], ["In", 0.746, 0.0, 0.1677], ["In", 0.504, 0.75, 0.1677], ["In", 0.746, 0.5, 0.1677], ["P", 0.125, 0.125, 0.1258], ["As", 0.375, 0.375, 0.1258], ["P", 0.125, 0.625, 0.1258], ["As", 0.375, 0.875, 0.1258], ["P", 0.625, 0.125, 0.1258], ["As", 0.875, 0.375, 0.1258], ["P", 0.625, 0.625, 0.1258], ["As", 0.875, 0.875, 0.1258], ["In", 0.0037, 0.9981, 0.0847], ["In", 0.249, 0.2484, 0.0833], ["In", 0.0002, 0.5052, 0.0844], ["In", 0.2423, 0.7516, 0.0836], ["In", 0.4942, 0.014, 0.0825], ["In", 0.7459, 0.2461, 0.0839], ["In", 0.5159, 0.4913, 0.0832], ["In", 0.7478, 0.745, 0.0838], ["P", 0.1318, 0.3872, 0.0462], ["As", 0.3753, 0.1397, 0.0362], ["P", 0.1176, 0.8755, 0.0415], ["As", 0.3736, 0.6145, 0.0447], ["P", 0.6258, 0.3582, 0.0394], ["As", 0.8731, 0.1177, 0.0413], ["P", 0.6315, 0.8852, 0.0459], ["As", 0.8622, 0.6095, 0.0394], ["In", 0.0103, 0.2551, 0.0105], ["In", 0.2218, 0.0192, 0.9999], ["In", 0.0015, 0.7361, 0.0033], ["In", 0.2619, 0.4913, 0.9974], ["In", 0.478, 0.2939, 0.9871], ["In", 0.7513, 0.9899, 0.9976], ["In", 0.4812, 0.7742, 0.0156], ["In", 0.7705, 0.4482, 0.9957], ["O", 0.1808, 0.4894, 0.7259], ["Si", 0.4782, 0.8256, 0.8433], ["Si", 0.2706, 0.2797, 0.8701], ["Si", 0.5733, 0.6009, 0.4831], ["Si", 0.3721, 0.7531, 0.4897], ["O", 0.8424, 0.3365, 0.5568], ["O", 0.5725, 0.8002, 0.8114], ["Si", 0.916, 0.4053, 0.7877], ["Si", 0.7661, 0.0857, 0.7155], ["O", 0.0204, 0.4561, 0.5531], ["O", 0.0681, 0.086, 0.6342], ["Si", 0.1618, 0.6323, 0.9466], ["Si", 0.8798, 0.9203, 0.4785], ["Si", 0.0265, 0.2951, 0.853], ["O", 0.8619, 0.8658, 0.9769], ["O", 0.818, 0.8137, 0.461], ["Si", 0.7534, 0.4989, 0.7355], ["O", 0.6551, 0.563, 0.5153], ["O", 0.1938, 0.8162, 0.8126], ["O", 0.6813, 0.0388, 0.95], ["O", 0.2281, 0.1121, 0.6819], ["O", 0.2958, 0.6436, 0.4806], ["In", 0.2299, 0.0206, 0.6246], ["O", 0.1115, 0.5284, 0.4924], ["O", 0.9675, 0.7523, 0.7659], ["Si", 0.5299, 0.4621, 0.7057], ["Si", 0.3633, 0.6911, 0.6368], ["Si", 0.1162, 0.8543, 0.8467], ["Si", 0.5043, 0.3839, 0.8641], ["O", 0.0209, 0.0302, 0.7012], ["O", 0.5607, 0.3371, 0.7231], ["O", 0.5691, 0.194, 0.6612], ["O", 0.5671, 0.2709, 0.8526], ["Si", 0.5727, 0.0982, 0.9317], ["Si", 0.4928, 0.1462, 0.627], ["O", 0.71, 0.929, 0.5783], ["O", 0.8659, 0.9068, 0.5241], ["Si", 0.5807, 0.7597, 0.921], ["Si", 0.7393, 0.8809, 0.5376], ["O", 0.2919, 0.6994, 0.6759], ["O", 0.1695, 0.7666, 0.9544], ["Si", 0.7033, 0.6221, 0.5533], ["O", 0.9406, 0.3781, 0.8317], ["Si", 0.5598, 0.2139, 0.7052], ["O", 0.9156, 0.3983, 0.4311], ["O", 0.5603, 0.2275, 0.9432], ["Si", 0.3566, 0.8645, 0.5692], ["O", 0.9099, 0.6844, 0.9463], ["O", 0.1395, 0.1788, 0.9785], ["Si", 0.7913, 0.0735, 0.797], ["Si", 0.8865, 0.4579, 0.5452], ["Si", 0.8845, 0.7791, 0.8625], ["O", 0.7249, 0.9739, 0.6965], ["Si", 0.7118, 0.079, 0.496], ["O", 0.5459, 0.8226, 0.8831], ["O", 0.8342, 0.1577, 0.6851], ["O", 0.7451, 0.7992, 0.7673], ["O", 0.3556, 0.5704, 0.6187], ["O", 0.8135, 0.1711, 0.6028], ["O", 0.4119, 0.2632, 0.4662], ["O", 0.1552, 0.1498, 0.4452], ["O", 0.6301, 0.6198, 0.4416], ["Si", 0.2966, 0.4545, 0.7452], ["O", 0.8729, 0.8174, 0.7088], ["Si", 0.5121, 0.2832, 0.5647], ["O", 0.5, 0.7106, 0.4931], ["Si", 0.3812, 0.2028, 0.7595], ["O", 0.2237, 0.3741, 0.5296], ["In", 0.6304, 0.3104, 0.7977], ["O", 0.5265, 0.8287, 0.9566], ["O", 0.5651, 0.0664, 0.8883], ["Si", 0.8467, 0.7406, 0.7461], ["O", 0.0412, 0.1847, 0.8283], ["Si", 0.6966, 0.8473, 0.8059], ["Si", 0.7645, 0.2314, 0.5672], ["O", 0.5282, 0.4573, 0.8248], ["O", 0.3104, 0.0912, 0.7644], ["O", 0.0056, 0.9332, 0.4653], ["O", 0.6427, 0.2905, 0.5737], ["O", 0.2846, 0.8741, 0.7338], ["O", 0.0973, 0.5956, 0.9853], ["O", 0.5822, 0.9095, 0.6357], ["Si", 0.0308, 0.0559, 0.8176], ["Si", 0.909, 0.3613, 0.4754], ["Si", 0.586, 0.9505, 0.5937], ["O", 0.2906, 0.5287, 0.7837], ["Si", 0.4811, 0.161, 0.4866], ["O", 0.66, 0.9569, 0.5094], ["Si", 0.7823, 0.8652, 0.6778], ["O", 0.0585, 0.2503, 0.6835], ["Si", 0.1019, 0.4166, 0.5191], ["O", 0.0874, 0.0083, 0.7792], ["In", 0.3608, 0.007, 0.6995], ["O", 0.4859, 0.2062, 0.7886], ["In", 0.8931, 0.0646, 0.6354], ["O", 0.9003, 0.328, 0.9695], ["Si", 0.9724, 0.3587, 0.9316], ["O", 0.8191, 0.616, 0.7349], ["O", 0.6984, 0.5139, 0.9507], ["O", 0.8986, 0.0278, 0.8199], ["O", 0.0843, 0.6124, 0.9097], ["O", 0.811, 0.038, 0.468], ["O", 0.5581, 0.4438, 0.899], ["O", 0.2511, 0.2354, 0.913], ["O", 0.2767, 0.9709, 0.5738], ["O", 0.8688, 0.4676, 0.4999], ["O", 0.2302, 0.8999, 0.6664], ["Si", 0.2349, 0.8031, 0.6972], ["O", 0.7718, 0.4346, 0.778], ["O", 0.9746, 0.2772, 0.8953], ["Si", 0.2074, 0.8678, 0.9266], ["O", 0.9196, 0.4755, 0.9188], ["O", 0.1714, 0.9801, 0.9464], ["Si", 0.2084, 0.5544, 0.4631], ["O", 0.8216, 0.5619, 0.5633], ["O", 0.4919, 0.4948, 0.473], ["O", 0.3311, 0.7819, 0.6044], ["O", 0.1173, 0.7572, 0.7148], ["O", 0.1484, 0.6154, 0.4275], ["O", 0.4686, 0.4087, 0.555], ["O", 0.1011, 0.9892, 0.8491], ["O", 0.6136, 0.1489, 0.4737], ["Si", 0.8373, 0.8004, 0.9386], ["O", 0.9426, 0.2993, 0.7627], ["O", 0.4894, 0.8939, 0.5689], ["O", 0.3427, 0.8703, 0.9206], ["O", 0.4384, 0.1657, 0.718], ["O", 0.4589, 0.0412, 0.9513], ["O", 0.301, 0.3296, 0.9766], ["O", 0.3934, 0.722, 0.8426], ["In", 0.4085, 0.5771, 0.8181], ["O", 0.4171, 0.9434, 0.8309], ["O", 0.2764, 0.567, 0.9459], ["O", 0.6184, 0.6093, 0.5868], ["O", 0.7739, 0.8006, 0.8391], ["O", 0.6813, 0.7757, 0.6783], ["O", 0.6568, 0.1542, 0.7286], ["O", 0.6922, 0.9822, 0.805], ["O", 0.4273, 0.0423, 0.4779], ["O", 0.3978, 0.0642, 0.642], ["O", 0.534, 0.6366, 0.9256], ["Si", 0.9509, 0.6022, 0.9114], ["O", 0.7112, 0.7661, 0.9301], ["O", 0.8865, 0.8541, 0.9006], ["O", 0.8335, 0.0578, 0.7535], ["O", 0.9782, 0.5183, 0.7776], ["O", 0.6227, 0.5315, 0.7302], ["O", 0.4871, 0.8882, 0.6998], ["O", 0.1544, 0.3404, 0.8575], ["O", 0.4904, 0.4622, 0.9711], ["O", 0.8515, 0.9025, 0.6421], ["Si", 0.5549, 0.822, 0.6685], ["In", 0.5062, 0.5051, 0.6089], ["O", 0.4461, 0.2522, 0.6032], ["O", 0.3686, 0.3773, 0.8687], ["O", 0.4075, 0.4925, 0.7218], ["O", 0.4792, 0.2021, 0.5302], ["O", 0.2756, 0.4405, 0.4525], ["O", 0.4906, 0.7155, 0.6509], ["In", 0.9187, 0.3005, 0.7068], ["O", 0.816, 0.2653, 0.4721], ["O", 0.3334, 0.8075, 0.5282], ["O", 0.3165, 0.3205, 0.7548], ["In", 0.4725, 0.1156, 0.8445], ["O", 0.3124, 0.1764, 0.8458], ["In", 0.2728, 0.9461, 0.7892], ["O", 0.7508, 0.1444, 0.5328], ["In", 0.0279, 0.9012, 0.7371], ["Si", 0.4197, 0.9154, 0.954], ["Si", 0.5691, 0.5096, 0.9385], ["O", 0.5442, 0.4569, 0.662], ["In", 0.0865, 0.614, 0.7494], ["O", 0.3634, 0.8922, 0.9945], ["In", 0.3737, 0.3966, 0.504], ["O", 0.0305, 0.3281, 0.4929], ["O", 0.1618, 0.8244, 0.8872], ["Si", 0.2013, 0.273, 0.9525], ["O", 0.8011, 0.42, 0.7036], ["O", 0.9955, 0.8001, 0.8395], ["Si", 0.0951, 0.1229, 0.6795], ["O", 0.7506, 0.1959, 0.8059], ["O", 0.1018, 0.3666, 0.9464], ["O", 0.5698, 0.0842, 0.5963], ["O", 0.8859, 0.6486, 0.8754], ["O", 0.719, 0.7493, 0.5394], ["O", 0.3572, 0.8282, 0.451]]}, "definitions": "The barrier for holes is the channel's valence edge less the insulator's, and that for electrons is the insulator's conduction edge less the channel's. By our own rule, the glass's valence edge passes over one filled level for every 20 anions, which in oxides usually puts it 0.2 to 0.7 eV under the highest, and with nitrogen can put it further. Its conduction edge passes over up to as many empty levels that are spread over fewer than ten atoms.", "run_times": ["r²SCAN and HSE06 on the channel's crystal in our DFT code (8 atoms): 118 s on 16 vCPUs (AMD EPYC).", "melt, quench and vibrations of the glass with PET-MAD, 6 runs (116 atoms): 4,463 to 4,695 s each on 4 vCPUs (AMD EPYC).", "r²SCAN relaxation of the glass in our DFT code, 6 runs (116 atoms): 132 to 743 s each on 16 vCPUs (AMD EPYC, Intel Xeon).", "levels of the glass in our DFT code, once with HSE06 and twice with dielectric-dependent PBE0, 6 runs (116 atoms): 223 to 407 s each on 16 vCPUs (AMD EPYC).", "melt and quench of the insulator on the channel with PET-MAD, 10 runs (274 atoms): 714 to 2,094 s each on 16 vCPUs (AMD EPYC, Intel Xeon).", "r²SCAN relaxation of the stack in our DFT code, 10 runs (274 atoms): 287 to 1,217 s each on 16 vCPUs (AMD EPYC, Intel Xeon)."]}